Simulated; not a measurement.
{"formula": "NaCoNp2S4", "space_group": "Cmcm", "property": "magnetic ordering temperature, exchange couplings and magnons", "method": {"name": "r²SCAN fit to collinear orders' energies, with a classical Monte Carlo", "program": "The DFT code and UppASD 6.0.2", "known_error": "On insulators in our tests, it came within a quarter of the measured ordering temperature for 8 of 17, and was mostly too high."}, "notes": ["The couplings are from the energies of collinear orders, with the relaxed crystal held. 20 runs were made, in cells of up to 32 atoms. The k-meshes have 32 to 80 points.", "The Curie–Weiss temperature is much rougher than an ordering temperature, and can have the wrong sign where couplings compete.", "The remaining notes are on the crystal's structure and ground state.", "A partly filled 5f shell has several states in r²SCAN, and a calculation can end in one that is up to 0.1 eV per atom above the lowest, with another gap and another ranking of the magnetic orders.", "The ground state's moments on neptunium are the spins alone, without the orbital moments that spin–orbit coupling brings. The real moments on neptunium, and their order, may be quite different, or they may vanish.", "r²SCAN puts the filled 5f levels of neptunium too high and the empty ones too low, so the real gap may be much wider than r²SCAN's. Spin–orbit coupling, which is left out, splits the 5f bands of neptunium, and may change the band gap markedly.", "r²SCAN can choose the wrong magnetic order, or give one to a crystal that really has none.", "r²SCAN puts the magnetic metals Cr, Fe and Co too low in energy beside many of their compounds, so this crystal's energy above the hull may be too high."], "caution": "Some of these results are doubtful; see the notes after them.", "structure": {"cell": {"a": 3.966, "b": 13.394, "c": 13.922}, "sites": [["Na", "4c", 0, 0.0963, 0.25], ["Co", "4c", 0, 0.8273, 0.25], ["Np", "8f", 0, 0.365, 0.0639], ["S", "4a", 0, 0, 0], ["S", "4c", 0, 0.4339, 0.25], ["S", "8f", 0, 0.27, 0.6177]], "relaxed_in": "r²SCAN", "starting_structure": "a calculated one from the Alexandria database"}, "values": {"neel_temperature_K": null}, "ground_state": {"method": "r²SCAN", "program": "dft", "energy_above_hull_meV_per_atom": 85, "magnetic_order": "antiferromagnetic"}, "notes_on_the_results": {"notes": ["The fit is too poor for any of the figures below to be given as a value. Such a misfit comes from couplings of more than two spins, from orbitals that are filled differently in different orders, or from longer couplings than could be fitted.", "They are fitted to E = −Σ J e·e over pairs of unit vectors, so a positive J favours parallel spins. There are 7 couplings, out to 5.2 Å, which take in those of longer bonds. Of the couplings, 6 are too small to tell from none, and taken as none. The fit misses the energies by 27 meV per spin, where those energies span 92 meV per spin. The spins are Co 2.0 and Np 4.0 μB, by the orders' net moments. Spin–orbit coupling is left out, and the functional describes the f moments of Np badly, so what follows may be far from the truth.", "The chief couplings in meV, each with the first atom's number of such neighbours and how their spins lie: Co–Np +10.3 (4 at 3.30 Å, opposed).", "All of one atom's couplings add up to: Co −41.1, Np −20.5 meV. In such a sum each counts as positive where it favours this order. In the model, parallel spins lie 27 meV per spin below this order, with the structure held.", "Cooled in UppASD, the model ends in a spiral or canted state, 27 meV per spin below this order. In that state the Co–Np pairs at 3.30 Å that are opposed in this order have a mean cosine of +1.00. The gain is under twice what the fit misses its own energies by, so it doesn't show which state is really lower.", "In a classical Monte Carlo (UppASD) it is disordered even at a twenty-fifth of the 112 K of mean field, so no ordering temperature or magnons are given. Its couplings of over a twentieth of the strongest join the spins only into chains. The Curie–Weiss temperature is +71 K for these classical spins.", "With the same couplings, quantum spins that all had one S would have mean-field and Curie–Weiss temperatures (S + 1)/S times as large as these classical ones. But the model's moments differ in size, and if the real spins do too, no such factor holds."]}, "run_times": {"this_property": ["r²SCAN single point, 20 runs (spin-polarised): from 38 s (16 atoms, 80 k-points) to 39 min (32 atoms, 40 k-points) on 16 vCPUs, summing to 3.9 h.", "UppASD, classical Heisenberg Monte Carlo temperature scan with the model's ground state (12 spins and 16 couplings per cell, supercells of some thousands of spins): 20 s on 16 vCPUs (Intel Xeon).", "Together these used 63 vCPU-hours."]}}